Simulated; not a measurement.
{"formula": "KCr5O8", "space_group": "C2/m", "property": "orbital make-up of the electronic states", "method": {"name": "r²SCAN+U (U = 1 eV on Cr), with Löwdin's projections of the states", "program": "our DFT code", "known_error": "In our tests on eleven compounds of Cr to Ni, VASP's U, which acts on other orbitals than our DFT code's, gave the d states 1 to 9 points more of the valence edge, in one made the lowest empty state another band's, and moved the d states' centre up by up to 0.4 eV and the anion's p down by up to 0.6 in the five where those were compared, while another choice of orbitals often changes a share by 10 to 60% of itself."}, "notes": ["Our DFT code projects the states on free atoms' orbitals, made orthogonal by Löwdin's method, and our own script averages over energy, so counts and shares are approximate.", "A shell's centre is the mean energy of the middle 80% of its filled states, over all its element's atoms, and its marks are the means around their 10% and 90% points. Its count includes its share of the bonds, so a formally empty shell has one too.", "What a shell has below the lowest energy that is counted, as in the 2s bands of N, O and F, is left out, so its count can be short.", "Energies are from the valence-band top, and states are counted down to −12 eV, or −17 for K 3p. A shell may have gaps between its marks, so its centre is a mean and needn't be a level. Weight in a distant band can pull a mark far out, and the centre too.", "The U lowers the filled states of the shell that it acts on and raises the empty ones, so these figures depend on its size.", "The shares of the highest filled and the lowest empty state are means over any states that are degenerate with them. Those within 0.3 eV can differ, since a flatter band nearby can outweigh that state.", "The rest of the states lies in shells that aren't named, such as most elements' outer s, or in no orbital, as between the atoms. Most metals' empty p shells aren't projected on, so their neighbours' counts and shares take in part of that weight.", "The remaining notes are on the crystal's structure and ground state.", "In our tests on oxides, the gap in r²SCAN with a U missed measured ones by 0.5 eV on average, and was about as often too wide as too narrow.", "r²SCAN+U can choose the wrong magnetic order, or give one to a crystal that really has none."], "structure": {"cell": {"a": 14.878, "b": 2.962, "c": 7.322, "beta": 106.11}, "sites": [["K", "2a", 0, 0, 0], ["Cr", "2d", 0, 0.5, 0.5], ["Cr", "4i", 0.1585, 0, 0.4611], ["Cr", "4i", 0.2039, 0, 0.8343], ["O", "4i", 0.079, 0, 0.6354], ["O", "4i", 0.2665, 0, 0.3496], ["O", "4i", 0.3262, 0, 0.0234], ["O", "4i", 0.4147, 0, 0.6701]], "relaxed_in": "r²SCAN+U (U = 1 eV on Cr)", "starting_structure": "a calculated one from the Open Quantum Materials Database"}, "values": {"filled_shells": {"K 3p": {"electrons_per_atom": 6.0, "centre_eV": -12.83, "lower_mark_eV": -13.5, "upper_mark_eV": -12.5}, "Cr 3d": {"electrons_per_atom": 4.1, "centre_eV": -2.46, "lower_mark_eV": -5.6, "upper_mark_eV": -0.4}, "O 2p": {"electrons_per_atom": 5.0, "centre_eV": -3.79, "lower_mark_eV": -5.8, "upper_mark_eV": -1.4}}, "shares_within_0.3_eV_of_the_valence_band_top_percent": {"Cr 3d": 60, "O 2p": 36, "the rest": 4}, "shares_within_0.3_eV_of_the_conduction_band_bottom_percent": {"Cr 3d": 78, "O 2p": 13, "the rest": 9}, "shares_of_the_highest_filled_state_percent": {"Cr 3d": 61, "O 2p": 35, "the rest": 4}, "shares_of_the_lowest_empty_state_percent": {"Cr 3d": 80, "O 2p": 10, "the rest": 10}}, "ground_state": {"method": "r²SCAN+U", "program": "our DFT code", "energy_above_hull_meV_per_atom": 20, "magnetic_order": "antiferromagnetic"}, "notes_on_the_results": {"notes": ["The highest energy at which K 3p holds most of the states is −12.19 eV, and the next band begins 5.25 eV above that."]}, "run_times": {"this_property": ["Our DFT code, r²SCAN+U single point with density of states (28 atoms, 108 k-points, 608-point k-mesh for the density of states, spin-polarised): 73 s on 16 vCPUs (AMD EPYC)."]}}